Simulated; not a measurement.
{"formula": "Tl2SmErSe4", "space_group": "P2/m", "property": "orbital make-up of the electronic states", "method": {"name": "r²SCAN+rVV10, with Löwdin's projections of the states", "program": "our DFT code", "known_error": "In our tests on 61 crystals, our DFT code and VASP agreed within 0.05 eV on a centre and 1 point on a share nine times in ten, but another choice of orbitals often changes a share by 10 to 60% of itself, and typically moves a centre by 0.1 eV, or by 0.3 for an early metal's d and 0.7 for a metal's p."}, "notes": ["Our DFT code projects the states on free atoms' orbitals, made orthogonal by Löwdin's method, and our own script averages over energy, so counts and shares are approximate.", "A shell's centre is the mean energy of the middle 80% of its filled states, over all its element's atoms, and its marks are the means around their 10% and 90% points. Its count includes its share of the bonds, so a formally empty shell has one too.", "Energies are from the valence-band top, and states are counted down to −17 eV. A shell may have gaps between its marks, so its centre is a mean and needn't be a level. Weight in a distant band can pull a mark far out, and the centre too.", "The shares of the highest filled and the lowest empty state are means over any states that are degenerate with them. Those within 0.3 eV can differ, since a flatter band nearby can outweigh that state.", "The rest of the states lies in shells that aren't named, such as most elements' outer s, or in no orbital, as between the atoms. Most metals' empty p shells aren't projected on, so their neighbours' counts and shares take in part of that weight.", "The d shells of Sm and Er are wide enough to take in part of the neighbours' states, so their weight in the filled states can be too high.", "These states are calculated without spin–orbit coupling, which would split Se 4p and Tl 6p.", "The remaining notes are on the crystal's structure and ground state.", "Sm and Er are calculated as trivalent, with their 4f electrons held in the core, so those moments and levels are left out. Their PAW files are pslibrary's, regenerated with an added f projector that was set by agreement with VASP.", "Sm's empty 4f level may really lie below the conduction band, and narrow the gap.", "The gap in r²SCAN+rVV10 is typically 20 to 30% too narrow, by our tests.", "The ground state's values with spin–orbit coupling are our DFT code's without it, plus the changes that VASP finds in r²SCAN, since our DFT code can't add it with our PAW files that hold 4f electrons in the core."], "structure": {"cell": {"a": 7.199, "b": 4.154, "c": 8.054, "beta": 107.31}, "sites": [["Tl", "1a", 0, 0, 0], ["Tl", "1e", 0.5, 0.5, 0], ["Sm", "1f", 0, 0.5, 0.5], ["Er", "1g", 0.5, 0, 0.5], ["Se", "2m", 0.2431, 0, 0.7088], ["Se", "2n", 0.2716, 0.5, 0.2946]], "relaxed_in": "r²SCAN+rVV10", "starting_structure": "a calculated one from the Alexandria database"}, "values": {"filled_shells": {"Tl 6s": {"electrons_per_atom": 1.9, "centre_eV": -4.98, "lower_mark_eV": -6.4, "upper_mark_eV": -1.6}, "Tl 6p": {"electrons_per_atom": 0.9, "centre_eV": null, "lower_mark_eV": null, "upper_mark_eV": -2.2}, "Sm 5d": {"electrons_per_atom": 1.8, "centre_eV": null, "lower_mark_eV": null, "upper_mark_eV": -1.8}, "Er 5d": {"electrons_per_atom": 1.8, "centre_eV": null, "lower_mark_eV": null, "upper_mark_eV": -1.8}, "Se 4p": {"electrons_per_atom": 4.6, "centre_eV": -2.69, "lower_mark_eV": -4.4, "upper_mark_eV": -1.5}}, "shares_within_0.3_eV_of_the_valence_band_top_percent": {"Se 4p": 75, "Tl 6s": 21, "Tl 6p": 1, "Sm 5d": 1, "Er 5d": 1, "the rest": 2}, "shares_within_0.3_eV_of_the_conduction_band_bottom_percent": {"Sm 5d": 41, "Er 5d": 27, "Se 4p": 10, "Tl 6p": 10, "the rest": 10}, "shares_of_the_highest_filled_state_percent": {"Se 4p": 77, "Tl 6s": 22, "the rest": 1}, "shares_of_the_lowest_empty_state_percent": {"Sm 5d": 41, "Er 5d": 38, "Se 4p": 10, "the rest": 11}}, "ground_state": {"method": "r²SCAN+rVV10", "program": "our DFT code", "energy_above_hull_meV_per_atom": 3, "magnetic_order_without_4f_moments": "none"}, "notes_on_the_results": {"notes": ["Part of Tl 6p lies far down, among the s bands, which pull its lower mark down to −12.9 eV, and can pull its centre too, which comes out at −4.98 eV, so neither is given as a value.", "Part of Sm 5d lies far down, among the s bands, which pull its lower mark down to −11.4 eV, and can pull its centre too, which comes out at −3.62 eV, so neither is given as a value.", "Part of Er 5d lies far down, among the s bands, which pull its lower mark down to −12.1 eV, and can pull its centre too, which comes out at −3.79 eV, so neither is given as a value."]}, "run_times": {"this_property": ["Our DFT code, r²SCAN+rVV10 single point with density of states (8 atoms, 96 k-points, 896-point k-mesh for the density of states): 52 s on 16 vCPUs (Intel Xeon)."]}}